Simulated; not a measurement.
{"formula": "AcCrUO6", "space_group": "P-31c", "property": "electric field gradients and quadrupole couplings", "method": {"name": "r²SCAN+U (U = 1 eV on Cr and 1 eV on uranium)", "program": "dft", "known_error": "In our tests on 74 crystals, none a known magnet or with a U, 83 quadrupole couplings lay typically 10% from the measured ones, but small ones can be far off, and in four salts with nearly degenerate d orbitals Fe's Mössbauer splittings were mostly 1.6 to 3 times too large."}, "notes": ["The gradients are for atoms at rest. Vzz is the tensor's principal value of largest size. A coupling is the size of eQVzz/h, for the isotope's tabulated quadrupole moment Q (Stone, IAEA, INDC(NDS)-0833, 2021).", "Spin–orbit coupling is left out, which can move the gradients at and beside U. In our tests it moved some heavy elements' by next to nothing, and Bi's in Bi₂Se₃ by over half.", "We haven't compared a gradient at Ac with measurement, so the known error doesn't cover it.", "The gradients are those of the magnetic state, whose order, uneven filling of the orbitals or slight distortion can give a site a gradient or an asymmetry that the structure's symmetry forbids. Where it makes a site's atoms differ, the largest is given. An NQR line leaves out the hyperfine field of that order, which would split it.", "The remaining notes are on the crystal's structure and ground state.", "In our tests on oxides, the gap in r²SCAN with a U missed measured ones by 0.5 eV on average, and was about as often too wide as too narrow.", "With spin–orbit coupling a gap in r²SCAN+U is usually too narrow, so it needn't be nearer the real one than the gap without.", "r²SCAN+U can choose the wrong magnetic order, or give one to a crystal that really has none."], "caution": "The crystal's structure or ground state is in some doubt; see the notes after the results.", "structure": {"cell": {"a": 5.394, "c": 10.774}, "sites": [["Cr", "2c", "1/3", "2/3", 0.25], ["Ac", "2b", 0, 0, 0], ["U", "2d", "2/3", "1/3", 0.25], ["O", "12i", 0.0116, 0.3738, 0.1466]], "relaxed_in": "r²SCAN+U (U = 1 eV on Cr and 1 eV on uranium)", "starting_structure": "a calculated one from the Alexandria database"}, "values": {"sites": {"Cr": {"Vzz_1e21_V_per_m2": -0.42, "asymmetry": 0.0, "isotope": "53Cr", "quadrupole_coupling_size_MHz": 1.54, "highest_NQR_line_MHz": 0.768}, "Ac": {"Vzz_1e21_V_per_m2": -20.8, "asymmetry": 0.0}, "U": {"Vzz_1e21_V_per_m2": null}, "O": {"Vzz_1e21_V_per_m2": 2.96, "asymmetry": 0.59, "Vzz_axis": "at 15° to its shortest bond (to Cr)", "isotope": "17O", "quadrupole_coupling_size_MHz": 1.83, "highest_NQR_line_MHz": 0.519}}}, "ground_state": {"method": "r²SCAN+U", "program": "dft", "energy_above_hull_meV_per_atom": 8, "magnetic_order": "antiferromagnetic", "kind_of_order_is_decided_in_this_method": false}, "notes_on_the_results": {"notes": ["In 10²¹ V/m², Vzz comes out as +33.9 (asymmetry 0.00) at U. That isn't given as a value, since the f shell may be partly filled, and this calculation can't be relied on for which of its orbitals are filled.", "By Löwdin's projections, O's p orbital along the axis of Vzz holds 1.57 electrons, and the two across it 1.62 each on average. These counts move charge from anions to cations, so they compare only between sites with like neighbours, and to about 0.03 electron. In our tests an imbalance of under 0.2 electron followed the gradient poorly.", "The remaining notes are on the crystal's structure and ground state.", "The magnetic order is undecided, since the lowest states are too close to rank with confidence.", "The gap depends on the order: in r²SCAN+U and on the same k-points, another state, with a net moment of 3.0 μB per formula unit, has a gap that is 0.21 eV narrower."]}, "run_times": {"this_property": ["r²SCAN+U single point with electric field gradients (18 atoms, 196 k-points, spin-polarised): 71 s on 16 vCPUs (Intel Xeon).", "r²SCAN+U single point (18 atoms, 196 k-points, spin-polarised): 60 s on 16 vCPUs (Intel Xeon).", "Together these used 35 vCPU-minutes."]}}